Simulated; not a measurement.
{"formula": "Ca2LaZn2Ge2", "space_group": "R-3m", "property": "orbital make-up of the electronic states", "method": {"name": "r²SCAN+rVV10, with Löwdin's projections of the states", "program": "our DFT code", "known_error": "In our tests on 61 crystals, our DFT code and VASP agreed within 0.05 eV on a centre and 1 point on a share nine times in ten, but another choice of orbitals often changes a share by 10 to 60% of itself, and typically moves a centre by 0.1 eV, or by 0.3 for an early metal's d and 0.7 for a metal's p."}, "notes": ["Our DFT code projects the states on free atoms' orbitals, made orthogonal by Löwdin's method, and our own script averages over energy, so counts and shares are approximate.", "A shell's centre is the mean energy of the middle 80% of its filled states, over all its element's atoms, and its marks are the means around their 10% and 90% points. Its count includes its share of the bonds, so a formally empty shell has one too.", "In our tests against measurement (in arXiv:1505.05245 and arXiv:2007.11150), r²SCAN put the d states of Zn and Cd 1.6 to 3.2 eV too high.", "Energies are from the Fermi level, and states are counted down to −12 eV, or −17 for La 5d, Zn 3d, Ge 4s and Ge 4p. A shell may have gaps between its marks, so its centre is a mean and needn't be a level. Weight in a distant band can pull a mark far out, and the centre too.", "Densities of states are of both spins, and are converged to about 5%, except beside narrow peaks and in dips. Those at the Fermi level are averaged over about 0.1 eV, so beside a steep edge they take in its tail.", "The rest of the states lies in shells that aren't named, such as most elements' outer s, or in no orbital, as between the atoms. Most metals' empty p shells aren't projected on, so their neighbours' counts and shares take in part of that weight.", "The empty d shell of Ca is projected on for the shares, and not for the counts.", "The d shells of Ca and La are wide enough to take in part of the neighbours' states, so their weight in the filled states and at the Fermi level can be too high.", "The f shell of La is empty in the free atom, so its count is mixed in from other states, and its weight in the filled states and at the Fermi level depends much on the projection."], "values": {"filled_shells": {"La 5d": {"electrons_per_atom": 2.4, "centre_eV": -2.21, "lower_mark_eV": -7.6, "upper_mark_eV": -0.3}, "La 4f": {"electrons_per_atom": 0.2, "centre_eV": -1.81, "lower_mark_eV": -5.8, "upper_mark_eV": -0.2}, "Zn 3d": {"electrons_per_atom": 9.9, "centre_eV": -7.74, "lower_mark_eV": -8.0, "upper_mark_eV": -7.4}, "Ge 4s": {"electrons_per_atom": 1.6, "centre_eV": -8.84, "lower_mark_eV": -10.0, "upper_mark_eV": -4.4}, "Ge 4p": {"electrons_per_atom": 3.9, "centre_eV": -2.55, "lower_mark_eV": -5.6, "upper_mark_eV": -1.0}}, "states_at_the_fermi_level_per_eV_per_atom": 0.5, "mean_states_per_eV_per_atom_in_ranges_from_the_fermi_level": {"−1.5 to 0 eV": 0.44, "−0.3 to 0 eV": 0.46, "0 to 0.3 eV": 0.4, "0 to 1.5 eV": 0.61}, "shares_at_the_fermi_level_percent": {"Ca 3d": 35, "La 5d": 30, "Ge 4p": 6, "La 4f": 2, "Zn 3d": 1, "the rest": 25}, "states_at_the_fermi_level_per_eV_per_atom_of_its_element": {"Ca 3d": 0.61, "La 5d": 1.07, "La 4f": 0.078, "Zn 3d": 0.009, "Ge 4s": 0.006, "Ge 4p": 0.11}}, "structure": {"cell": {"a": 4.216, "c": 35.512}, "sites": [["Ca", "6c", 0, 0, 0.1193], ["La", "3a", 0, 0, 0], ["Zn", "6c", 0, 0, 0.3939], ["Ge", "6c", 0, 0, 0.2718]], "relaxed_in": "r²SCAN+rVV10", "starting_structure": "a calculated one from the Alexandria database"}, "ground_state": {"method": "r²SCAN+rVV10", "program": "our DFT code", "energy_above_hull_meV_per_atom": 93, "magnetic_order": "none"}, "notes_on_the_results": {"notes": ["Within 1.5 eV of the Fermi level the density of states, per eV and atom and averaged over about 0.1 eV, is highest (0.82) at +1.45 eV. Within 1.5 eV of the Fermi level it is lowest (0.23) at −1.15 eV."]}, "run_times": {"this_property": ["Our DFT code, r²SCAN+rVV10 single point with density of states, 2 runs (7 atoms, 10×10×10 k-mesh, 18×18×18 k-mesh for the density of states): 30 to 74 s each on 16 vCPUs.", "Of these, the runs added for the analysis of the shells (methods run: r²SCAN+rVV10) used 20 vCPU-minutes.", "Of these, the runs added for the analysis of the Fermi level (methods run: r²SCAN+rVV10) used 8.0 vCPU-minutes.", "A calculation may also rest on runs that weren't added for it."]}}